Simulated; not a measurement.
{"formula": "Ba2Mg6PdZn", "space_group": "Fm-3m", "property": "relaxed structure and formation energy", "method": {"name": "r²SCAN", "program": "dft", "known_error": "On alloys and other crystals with few anions or none in our tests, it missed measured formation enthalpies by 0.05 eV per atom and volumes by 1.5% on average. Its competing phases and elements may have used any of our builds. Put on one zero, their energies agreed within 0.13 meV per atom in nine of ten, but about one magnetic run in fifty ended in another state."}, "notes": ["A learned potential took the relaxation's first steps, and DFT finished it. No distortion of lower symmetry was looked for, except any that an order of spins or orbitals brings, so the crystal may be unstable against one.", "The hull is built from a list of measured and predicted phases of these elements, in the same method. Most of those were relaxed by a learned potential and then loosely by DFT, which in a few left the potential's cell as it was.", "In our tests the cohesive energies of 22 transition metals missed by 0.4 eV per atom on average, and a compound carries its elements' errors in proportion.", "The states at the Fermi level are averaged over about 0.1 eV.", "Our list of phases has no other structure of this formula, so none was compared.", "r²SCAN can give a metal moments that are too large, or that the real one lacks, and can choose the wrong order."], "values": {"formation_energy_eV_per_atom": -0.191, "energy_above_hull_meV_per_atom": 55, "cohesive_energy_eV_per_atom": 2.18, "band_gap_eV": 0.0, "states_at_fermi_level_per_eV_per_atom": 0.33, "unenhanced_sommerfeld_coefficient_mJ_per_K2_per_mol_of_atoms": 0.77, "density_g_per_cm3": 3.48, "volume_Å3_per_atom": 28.24, "magnetic_order": "ferromagnetic", "kind_of_order_is_decided_in_this_method": true, "net_moment_μB_per_formula_unit": 1.77, "dimensions_of_bonding": 3, "is_polar": false, "nearest_neighbours_Å": {"Mg–Pd": 2.55, "Mg–Zn": 2.66, "Ba–Mg": 3.68}, "neighbours": {"Ba": "12 Mg at 3.68 Å [cuboctahedron]", "Mg": "1 Pd at 2.55 Å, 1 Zn at 2.66 Å (Pd–Mg–Zn 180°), 4 Mg at 3.60 Å and 4 Ba at 3.68 Å", "Pd": "6 Mg at 2.55 Å [octahedron]", "Zn": "6 Mg at 2.66 Å [octahedron]"}, "lowest_mixture_of_other_formulas": [{"formula": "BaMg2", "space_group": "P6_3/mmc", "share_of_atoms": 0.6, "formation_energy_eV_per_atom": -0.097, "structure_is_from": "the Materials Project"}, {"formula": "Mg2PdZn", "space_group": "Cmcm", "share_of_atoms": 0.4, "formation_energy_eV_per_atom": -0.471, "structure_is_by_analogy": true}], "energy_above_that_mixture_meV_per_atom": 55}, "structure": {"cell": {"a": 10.415}, "sites": [["Ba", "8c", 0.25, 0.25, 0.25], ["Mg", "24e", 0.2447, 0, 0], ["Pd", "4a", 0, 0, 0], ["Zn", "4b", 0.5, 0.5, 0.5]], "relaxed_in": "r²SCAN", "before_relaxation": {"source": "a calculated one from the Alexandria database", "space_group": "Fm-3m", "cell": {"a": 10.463}, "sites": [["Ba", "8c", 0.25, 0.25, 0.25], ["Mg", "24e", 0.2452, 0, 0], ["Pd", "4a", 0, 0, 0], ["Zn", "4b", 0.5, 0.5, 0.5]]}}, "notes_on_the_results": {"notes": ["The formation energy is relative to bcc Ba, hcp Mg, fcc Pd (ferromagnetic in r²SCAN, unlike the real metal; the moments lower that metal by about 10 meV per Pd atom) and hcp Zn."]}, "run_times": {"relaxation_and_ground_state": ["The learned potential PET-MAD, first guess at the structure, which DFT may not use (10 atoms): 16 s on 4 vCPUs (AMD EPYC).", "r²SCAN single point, 7 runs (10 atoms): from 5 s (5×5×5 k-mesh, light settings) to 17 s (7×7×7 k-mesh, spin-polarised) on 4 vCPUs (AMD EPYC), summing to 72 s.", "r²SCAN single point, 5 runs (spin-polarised): from 11 s (20 atoms, 64 k-points, light settings) to 1.9 min (40 atoms, 100 k-points) on 16 vCPUs (AMD EPYC), summing to 3.1 min.", "r²SCAN relaxation (10 atoms, 5×5×5 k-mesh, spin-polarised, 4 steps): 10 s on 16 vCPUs (AMD EPYC).", "r²SCAN single point with band energies (10 atoms, 7×7×7 k-mesh, bands at 47 k-points, spin-polarised): 19 s on 16 vCPUs (Intel Xeon).", "Together these used 63 vCPU-minutes."]}}